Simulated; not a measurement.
{"formula": "CsAgSnCl6", "space_group": "P312", "property": "orbital make-up of the electronic states", "method": {"name": "r²SCAN+rVV10, with Löwdin's projections of the states", "program": "our DFT code", "known_error": "In our tests on 61 crystals, our DFT code and VASP agreed within 0.05 eV on a centre and 1 point on a share nine times in ten, but another choice of orbitals often changes a share by 10 to 60% of itself, and typically moves a centre by 0.1 eV, or by 0.3 for an early metal's d and 0.7 for a metal's p."}, "notes": ["Our DFT code projects the states on free atoms' orbitals, made orthogonal by Löwdin's method, and our own script averages over energy, so counts and shares are approximate.", "A shell's centre is the mean energy of the middle 80% of its filled states, over all its element's atoms, and its marks are the means around their 10% and 90% points. Its count includes its share of the bonds, so a formally empty shell has one too.", "Energies are from the valence-band top, and states are counted down to −12 eV, or −17 for Cs 5p, Sn 5s, Sn 5p and Cl 3p. A shell may have gaps between its marks, so its centre is a mean and needn't be a level. Weight in a distant band can pull a mark far out, and the centre too.", "The shares of the highest filled and the lowest empty state are means over any states that are degenerate with them. Those within 0.3 eV can differ, since a flatter band nearby can outweigh that state.", "The rest of the states lies in shells that aren't named, such as most elements' outer s, or in no orbital, as between the atoms. Most metals' empty p shells aren't projected on, so their neighbours' counts and shares take in part of that weight.", "The empty d shell of Cs isn't projected on, so the other atoms' shares take in part of that weight.", "These states are calculated without spin–orbit coupling, which would split Cs 5p and Sn 5p.", "The remaining notes are on the crystal's structure and ground state.", "r²SCAN+rVV10 puts Cu's and Ag's filled d levels too high, so such a compound's gap is typically 1 to 2 eV too narrow, and can close."], "values": {"filled_shells": {"Cs 5p": {"electrons_per_atom": 6.0, "centre_eV": -7.1, "lower_mark_eV": -7.4, "upper_mark_eV": -6.7}, "Ag 4d": {"electrons_per_atom": 9.9, "centre_eV": -1.41, "lower_mark_eV": -3.0, "upper_mark_eV": -0.1}, "Sn 5s": {"electrons_per_atom": 1.1, "centre_eV": -8.83, "lower_mark_eV": -15.7, "upper_mark_eV": -6.8}, "Sn 5p": {"electrons_per_atom": 1.7, "centre_eV": null, "lower_mark_eV": null, "upper_mark_eV": -4.1}, "Cl 3p": {"electrons_per_atom": 5.5, "centre_eV": -2.55, "lower_mark_eV": -4.5, "upper_mark_eV": -1.1}}, "shares_within_0.3_eV_of_the_valence_band_top_percent": {"Ag 4d": 54, "Cl 3p": 44, "the rest": 2}, "shares_within_0.3_eV_of_the_conduction_band_bottom_percent": {"Cl 3p": 48, "Sn 5s": 42, "Ag 4d": 1, "the rest": 9}, "shares_of_the_highest_filled_state_percent": {"Ag 4d": 53, "Cl 3p": 46, "the rest": 1}, "shares_of_the_lowest_empty_state_percent": {"Cl 3p": 40, "Sn 5s": 37, "Ag 4d": 1, "the rest": 22}}, "structure": {"cell": {"a": 6.766, "c": 7.59}, "sites": [["Cs", "1a", 0, 0, 0], ["Ag", "1d", "1/3", "2/3", 0.5], ["Sn", "1f", "2/3", "1/3", 0.5], ["Cl", "6l", 0.3798, 0.0313, 0.6882]], "relaxed_in": "r²SCAN+rVV10", "starting_structure": "a calculated one from the Alexandria database"}, "ground_state": {"method": "r²SCAN+rVV10", "program": "our DFT code", "energy_above_hull_meV_per_atom": 63, "magnetic_order": "none"}, "notes_on_the_results": {"notes": ["Part of Sn 5p lies far down, among the s bands, which pull its lower mark down to −15.0 eV, and can pull its centre too, which comes out at −7.94 eV, so neither is given as a value.", "The highest energy at which Cs 5p holds most of the states is −6.65 eV, and the next band begins 2.20 eV above that."]}, "run_times": {"this_property": ["Our DFT code, r²SCAN+rVV10 single point with density of states (9 atoms, 100 k-points, 800-point k-mesh for the density of states): 34 s on 16 vCPUs (Intel Xeon)."]}}